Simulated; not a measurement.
{"material": "amorphous Ge₂₅Ga₁₉Se₄₆Te₁₀", "nominal_atomic_percent": {"Ga": 19.0, "Ge": 25.0, "Se": 46.0, "Te": 10.0}, "how_its_cells_were_made": "A learned potential (a NEP) cooled 6 melts of about 100 atoms (starting temperature 1200 K) at 0.7 K/ps, under 0.3 GPa, and another, PET-MAD, annealed them. VASP, in r²SCAN+rVV10 without spin, then relaxed each glass's atoms and volume at 0 K. The melts were cooled under a load, which was chosen to bring six trial glasses near their measured densities. So fast a quench leaves more disorder than a real glass has, and the composition may really crystallise or unmix.", "cell": "Number 1 of 6. One cell's values scatter about the glass's.", "atoms_in_the_cell": {"Ga": 18, "Ge": 24, "Se": 44, "Te": 10}, "structure": {"method": "A learned potential's quench, last relaxed in r²SCAN+rVV10 by our DFT code.", "cubic_cell_side_angstrom": 13.734, "positions_angstrom": {"Ga": [[11.39, 9.68, 10.56], [1.32, 9.86, 11.66], [7.01, 0.8, 7.68], [11.24, 10.43, 6.79], [9.73, 12.63, 9.5], [13.09, 7.57, 4.52], [8.04, 11.19, 12.31], [6.49, 0.69, 11.45], [3.47, 7.23, 12.89], [0.22, 13.42, 9.58], [2.83, 13.58, 12.35], [11.62, 13.71, 1.62], [1.71, 6.78, 9.71], [6.37, 12.38, 1.13], [11.92, 10.73, 3.41], [7.92, 9.75, 9.08], [13.24, 2.07, 3.47], [0.2, 1.95, 0.53]], "Ge": [[13.29, 4.55, 7.37], [0.04, 7.64, 2.11], [4.65, 7.81, 9.69], [3.98, 7.07, 6.03], [9.16, 6.27, 12.16], [9.87, 2.8, 12.94], [2.4, 6.95, 2.67], [7.12, 5.77, 8.03], [11.68, 2.18, 9.98], [10.06, 4.6, 5.41], [10.41, 5.7, 9.27], [4.08, 2.47, 0.62], [1.82, 9.98, 4.21], [11.91, 6.23, 0.8], [1.52, 2.92, 7.45], [3.88, 2.51, 10.04], [5.7, 11.25, 4.54], [0.64, 12.96, 5.92], [9.62, 3.2, 1.75], [6.57, 7.95, 3.25], [4.76, 4.18, 3.39], [3.85, 0.99, 6.74], [8.65, 7.07, 1.95], [7.01, 1.26, 4.14]], "Se": [[8.3, 0.89, 9.75], [12.67, 10.2, 8.62], [7.28, 2.81, 2.36], [1.63, 12.42, 7.96], [12.98, 8.75, 12.04], [9.46, 8.34, 10.19], [0.51, 2.15, 9.68], [2.46, 12.25, 4.56], [6.23, 8.35, 7.97], [7.44, 12.78, 3.35], [12.58, 5.16, 5.13], [11.13, 3.49, 7.92], [3.72, 5.87, 8.47], [0.02, 1.59, 5.85], [10.99, 8.96, 4.8], [10.36, 8.17, 0.63], [10.59, 11.62, 1.68], [0.94, 8.71, 6.0], [11.72, 0.01, 8.67], [4.35, 13.67, 10.46], [0.26, 3.79, 2.05], [7.81, 13.53, 13.26], [2.07, 2.17, 12.76], [5.6, 7.19, 11.69], [10.28, 5.34, 2.83], [1.81, 5.85, 11.86], [10.36, 11.67, 11.61], [0.77, 12.37, 11.73], [8.17, 4.83, 10.17], [12.1, 12.33, 5.33], [0.29, 0.09, 2.18], [7.4, 9.54, 4.91], [8.46, 1.55, 5.97], [2.54, 9.13, 9.52], [11.26, 4.71, 12.34], [10.81, 1.6, 3.33], [9.04, 11.33, 7.52], [5.41, 2.6, 8.0], [0.29, 10.13, 2.3], [3.81, 5.83, 1.13], [6.57, 11.09, 10.45], [3.78, 8.9, 3.36], [11.85, 1.15, 13.22], [4.65, 1.68, 4.44]], "Te": [[5.5, 12.49, 7.1], [6.94, 9.93, 0.58], [9.45, 6.79, 6.92], [2.99, 9.69, 13.55], [5.66, 3.09, 12.09], [13.23, 6.87, 8.44], [7.45, 5.36, 0.33], [6.33, 5.74, 4.98], [3.9, 13.35, 1.0], [2.49, 5.16, 4.74]]}}, "density": {"method": "The volume that VASP's r²SCAN+rVV10 gave after the learned potential's quench.", "known_error": "It was about 4% under the measured density in 32 chalcogenide glasses and films.", "g_per_cm3": 4.97}, "thermal_conductivity": {"method": "Calculated by the harmonic theory of Allen and Feldman, in r²SCAN+rVV10 without spin, by our plane-wave PAW DFT code. That relaxed the cell's atoms again at its volume, to 0.003 eV/Å, and found its force constants by perturbation theory, at 420 eV and Γ. They were interpolated to 4×4×4 wavevectors, with the long-ranged forces of the Born charges. A mode's diffusivity sums its couplings to the others by the heat flux, and we gave that sum's delta function a Gaussian's standard deviation of 0.44 meV, which is four spacings of the lower half of the modes. The modes have Bose–Einstein statistics, and the structure is frozen at every temperature. Anharmonicity, the long free paths of sound waves, any electrons' heat and a film's interfaces are left out.", "known_error": "It usually reads low, and it failed its check on changes. For about 35 chalcogenide glasses and films at room temperature, it gave a median of about 0.75 of the measured value, and 0.6 to 1.15 for eight in ten. Most bulk selenides read about 0.7, as did Ge₂Sb₂Te₅, the best-measured film, while one laboratory's films and two Te-rich glasses mostly read high. It followed the changes among bulk Ge–Ga–Se glasses, but among like tellurides it did worse than assuming none. Other temperatures are unchecked, and many such glasses soften or crystallise below 600 K.", "at_300_k_w_per_m_k": 0.197, "along_x_y_and_z_at_300_k_w_per_m_k": [0.191, 0.185, 0.215], "by_temperature_w_per_m_k": {"100 K": 0.173, "150 K": 0.187, "200 K": 0.193, "250 K": 0.196, "300 K": 0.197, "400 K": 0.199, "500 K": 0.2, "600 K": 0.2}}, "dielectric_response": {"method": "Perturbation theory in r²SCAN+rVV10 by our DFT code, on one shifted k-point, with the ions' part from the harmonic modes at Γ. One soft mode can dominate that part in a cell.", "known_error": "These weren't checked against measurements, and defect levels in a quenched cell's gap can inflate them. In 99 chalcogenide cells the electronic constant was a median 6% above that of a method in VASP, and the static one 9%. In this cell, the program warned that the k-points may be too few for this response.", "electronic_dielectric_constant": 10.6, "static_dielectric_constant": 18.6, "mean_born_charges_e": {"Ga": 2.62, "Ge": 2.35, "Se": -1.95, "Te": -1.79}}, "run_times": ["r²SCAN+rVV10 relaxation, perturbation theory with a field and Allen–Feldman sums in our DFT code (96 atoms): 2,987 s on 16 vCPUs (AMD EPYC)."]}